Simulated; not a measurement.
{"formula": "Ti2C", "space_group": "R-3m", "property": "Bader charges", "method": {"name": "r²SCAN, with Bader's analysis of the density", "program": "our DFT code", "known_error": "In our tests on over 100 crystals, our DFT code's and VASP's mean charges of an element differed by 0.01 e in the median, and by about 0.3 e at most, in perchlorates, where our DFT code's match a calculation with all the electrons."}, "notes": ["A Bader charge is not an oxidation state: in a salt it's usually smaller, and in an alloy it also counts how the atoms share the space.", "Our own script averages the atoms' charges, and gives any maximum of the density on a bond between two like atoms of a non-metal or metalloid to those atoms.", "Electrons between the atoms, as in an electride, count as an atom's unless the density has a maximum there."], "caution": "The crystal's structure or ground state is in some doubt; see the notes after the results.", "values": {"mean_charges_e": {"Ti": 1.11, "C": -2.23}, "mean_basin_volumes_Å3": {"Ti": 12.8, "C": 14.0}}, "structure": {"cell": {"a": 3.078, "c": 14.462}, "sites": [["Ti", "6c", 0, 0, 0.2548], ["C", "3a", 0, 0, 0]], "relaxed_in": "r²SCAN", "starting_structure": "a calculated one from the Alexandria database"}, "ground_state": {"method": "r²SCAN", "program": "our DFT code", "energy_above_hull_meV_per_atom": 20, "magnetic_order": "none"}, "notes_on_the_results": {"notes": ["The remaining notes are on the crystal's structure and ground state.", "Another structure of this formula, one from the Materials Project in space group Fd-3m, lies 15 meV per atom below the crystal."]}, "run_times": {"this_property": ["Our DFT code, r²SCAN single point with Bader charges (3 atoms, 5,324 k-points): 10 s on 4 vCPUs (AMD EPYC)."]}}